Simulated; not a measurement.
{"formula": "Li4Ba3As4", "space_group": "Immm", "property": "lattice thermal conductivity", "of": {"temperature_K": 300}, "method": {"name": "the phonons' Boltzmann equation with three-phonon, four-phonon and isotope scattering, and wave-like tunnelling between branches, on forces from r²SCAN", "program": "The DFT code, phono3py 4.13 and FourPhonon 1.3, with our own scripts for the force constants", "known_error": "In our test of r²SCAN near 300 K on 44 crystals that are bonded in three dimensions, it lay typically 13% above single crystals' measured values and 50% above polycrystals', and one in ten was off by a factor of 2."}, "notes": ["The conductivity is a mean over directions, for the perfect lattice as it is at 0 K, whether or not that survives to this temperature.", "The force constants were fitted to the forces in 126 randomly displaced supercells, with Born charges found by perturbation theory with r²SCAN.", "The strongest bonds set the cubic forces' share, which says little of a loosely held atom.", "The carriers' medians are weighted by the heat that each mode carries, and that of the free path needn't be the product of the other two. These medians follow whichever modes still carry the heat, so more scattering can raise them.", "Branches are counted from the lowest at each wavevector.", "The phonons' mesh has 702 wavevectors, and a listed mode's share of the heat is that of all its equivalent wavevectors together. The modes nearest Γ also stand for the longer waves that the mesh misses, so their shares, and those of the lowest frequencies, depend on the mesh.", "Tunnelling between branches is in the conductivity, and is left out of the shares of the heat and of the medians.", "An element's sites are numbered in the order in which the structure lists them.", "Wavevectors q are in the reciprocal axes of the conventional cell."], "caution": "The crystal's structure or ground state is in some doubt; see the notes after the results.", "values": {"conductivity_W_per_m_K": 1.5, "conductivity_by_axis_W_per_m_K": {"a": 1.9, "b": 1.5, "c": 1.1}, "isotopically_pure_conductivity_W_per_m_K": 1.5, "conductivity_in_100_nm_grains_W_per_m_K": 1.2, "conductivity_by_axis_within_one_100_nm_grain_W_per_m_K": {"a": 1.5, "b": 1.1, "c": 0.82}, "frequency_below_which_heat_is_carried_in_100_nm_grains_cm-1": {"50%": 49, "90%": 108}, "percent_of_heat_by_the_lowest_three_branches_in_100_nm_grains": 61, "lattice_thermal_diffusivity_mm2_per_s": 0.94, "isochoric_heat_capacity_MJ_per_m3_K": 1.59, "heat_carriers": {"median_free_path_nm": 17, "median_speed_km_per_s": 2.0, "median_lifetime_ps": 8.2, "percent_of_heat_capacity_that_carries_half_the_heat": 0.96}, "frequency_below_which_heat_is_carried_cm-1": {"50%": 40, "90%": 100}, "percent_of_heat_by_frequency_cm-1": {"0 to 20": 15, "20 to 40": 34, "40 to 60": 21, "60 to 80": 12, "80 to 100": 9, "100 to 120": 5, "120 to 140": 2, "over 140": 3}, "percent_of_heat_by_branch": {"1": 21, "2": 20, "3": 28, "4": 5, "5": 2, "6": 4, "7 to 33": 20}, "modes_that_carry_the_most_heat": [{"branch": 3, "at": "q = (1/13, 0, 0)", "equivalent_wavevectors": 2, "frequency_cm-1": 23, "speed_km_per_s": 4.2, "lifetime_ps": 49, "percent_of_heat": 4.5}, {"branch": 3, "at": "q = (0, 1/9, 0)", "equivalent_wavevectors": 2, "frequency_cm-1": 20, "speed_km_per_s": 3.8, "lifetime_ps": 60, "percent_of_heat": 4.0}, {"branch": 3, "at": "q = (1/13, 0, 1/3)", "equivalent_wavevectors": 4, "frequency_cm-1": 37, "speed_km_per_s": 3.9, "lifetime_ps": 14, "percent_of_heat": 2.3}, {"branch": 1, "at": "q = (1/13, 1/9, 0)", "equivalent_wavevectors": 4, "frequency_cm-1": 17, "speed_km_per_s": 2.2, "lifetime_ps": 50, "percent_of_heat": 2.2}, {"branch": 3, "at": "q = (1/13, 1/9, 1/3)", "equivalent_wavevectors": 8, "frequency_cm-1": 41, "speed_km_per_s": 3.6, "lifetime_ps": 8.8, "percent_of_heat": 2.2}, {"branch": 1, "at": "q = (0, 1/9, 1/3)", "equivalent_wavevectors": 4, "frequency_cm-1": 21, "speed_km_per_s": 2.5, "lifetime_ps": 28, "percent_of_heat": 2.0}, {"branch": 3, "at": "q = (0, 0, 1/3)", "equivalent_wavevectors": 2, "frequency_cm-1": 28, "speed_km_per_s": 3.7, "lifetime_ps": 18, "percent_of_heat": 1.9}, {"branch": 3, "at": "q = (1/13, 1/9, 0)", "equivalent_wavevectors": 4, "frequency_cm-1": 32, "speed_km_per_s": 4.1, "lifetime_ps": 12, "percent_of_heat": 1.9}], "heat_capacity_weighted_anharmonic_linewidth_percent_of_frequency": 3.0, "cubic_forces_at_classical_thermal_displacements_percent_of_harmonic": 21, "four_phonon_percent_of_heat_carrying_phonons_scattering": 11, "tunnelling_percent_of_conductivity": 7}, "structure": {"cell": {"a": 4.717, "b": 7.209, "c": 15.751}, "sites": [["Li", "8l", 0, 0.3051, 0.3216], ["Ba", "2a", 0, 0, 0], ["Ba", "4j", 0.5, 0, 0.3689], ["As", "4h", 0, 0.1724, 0.5], ["As", "4i", 0, 0, 0.2127]], "relaxed_in": "r²SCAN", "starting_structure": "a measured one from the Crystallography Open Database"}, "ground_state": {"method": "r²SCAN", "program": "dft", "energy_above_hull_meV_per_atom": 0, "magnetic_order": "none"}, "notes_on_the_results": {"notes": ["The conductivity would be 12% higher without four-phonon scattering, and unchanged in the relaxation-time approximation.", "Our own correction for the longest sound waves, which phono3py's mesh samples poorly, gives 12% of the conductivity.", "The grains' walls are taken to scatter every phonon. The conductivity in grains includes 0.11 W/(m K) of tunnelling, which was calculated again with the walls' scattering added to the modes' widths. The values by axis within one grain include tunnelling.", "Tunnelling isn't calculated again for the mean values without four-phonon scattering and with one isotope of each element, but is held at 0.11 W/(m K).", "By the fitted force constants, the lowest optical mode at Γ is 61 cm⁻¹, moving the atoms mostly along b, with 81% of its kinetic energy on Ba (81% on Ba2) and 17% on As (13% on As1); and the lowest mode of the waves that double the cell, at the zone-boundary point q = (0, 0, 1), is 30 cm⁻¹, moving the atoms mostly along b, with 74% of its kinetic energy on Ba (46% on Ba2 and 28% on Ba1) and 24% on As (24% on As1). Under 40 cm⁻¹ the fit can be off by tens of cm⁻¹, and can hide a weak instability. A mode can be low because its atoms are heavy, so these shares needn't show which atom is held most loosely.", "A separate calculation of its harmonic spectrum, by frozen waves, found no imaginary mode at its own wavevectors.", "The remaining notes are on the crystal's structure and ground state.", "In r²SCAN, a gap as narrow as this crystal's is often half the real one, or less."]}, "run_times": {"this_property": ["Drawing of randomly displaced supercells: 2 s on 4 vCPUs (AMD EPYC).", "r²SCAN single point, 130 runs: from 11 s (33 atoms, 3×3×3 k-mesh) to 88 s (55 atoms, 40 k-points) on 16 vCPUs, summing to 57 min.", "r²SCAN DFPT permittivity and Born charges with their ground state (11 atoms, 135 k-points, further k-points of its own for the field's response): 62 s on 16 vCPUs (AMD EPYC).", "phono3py and FourPhonon, phonon Boltzmann transport with three-phonon scattering and randomly sampled four-phonon processes, after a fit of force constants to given forces (11 atoms, 702 three-phonon q-points): 2.7 min on 16 vCPUs (AMD EPYC).", "Together these used 16 vCPU-hours."]}}